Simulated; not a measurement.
{"formula": "C10H22Cl4N2Pd", "space_group": "P2_1/c", "property": "electric field gradients and quadrupole couplings", "method": {"name": "r²SCAN+rVV10", "program": "dft", "known_error": "In our tests on 74 crystals, 83 quadrupole couplings of various elements lay typically 10% from the measured ones, and within 25% four times in five, though small ones can be far off."}, "notes": ["The gradients are for atoms at rest. Vzz is the tensor's principal value of largest size. A coupling is the size of eQVzz/h, for the isotope's tabulated quadrupole moment Q (Stone, IAEA, INDC(NDS)-0833, 2021). A site's number counts its element's sites in the structure's order.", "Our tests had no ²H, and no ¹⁴N in a molecule. Where water or a CH₃, NH₃ or NH₄ group turns, a measured coupling is an average, and can be far smaller.", "The remaining notes are on the crystal's structure and ground state.", "In a crystal of molecules, the gap in r²SCAN+rVV10 was typically 35 to 45% narrower than by G₀W₀ in our tests."], "caution": "Some of these results are doubtful; see the notes after them.", "values": {"sites": {"N": {"Vzz_1e21_V_per_m2": -1.6, "asymmetry": 0.89, "isotope": "14N", "quadrupole_coupling_size_MHz": 0.793, "highest_NQR_line_MHz": 0.77}, "H1": {"Vzz_1e21_V_per_m2": 2.78, "asymmetry": 0.03, "isotope": "2H", "quadrupole_coupling_size_MHz": 0.192, "highest_NQR_line_MHz": 0.146}, "H2": {"Vzz_1e21_V_per_m2": 2.64, "asymmetry": 0.08, "isotope": "2H", "quadrupole_coupling_size_MHz": 0.183, "highest_NQR_line_MHz": 0.141}, "H3": {"Vzz_1e21_V_per_m2": 2.69, "asymmetry": 0.01, "isotope": "2H", "quadrupole_coupling_size_MHz": 0.186, "highest_NQR_line_MHz": 0.14}, "H4": {"Vzz_1e21_V_per_m2": 2.6, "asymmetry": 0.08, "isotope": "2H", "quadrupole_coupling_size_MHz": 0.18, "highest_NQR_line_MHz": 0.139}, "H5": {"Vzz_1e21_V_per_m2": 2.6, "asymmetry": 0.06, "isotope": "2H", "quadrupole_coupling_size_MHz": 0.18, "highest_NQR_line_MHz": 0.137}, "H6": {"Vzz_1e21_V_per_m2": 2.64, "asymmetry": 0.07, "isotope": "2H", "quadrupole_coupling_size_MHz": 0.183, "highest_NQR_line_MHz": 0.14}, "H7": {"Vzz_1e21_V_per_m2": 2.66, "asymmetry": 0.02, "isotope": "2H", "quadrupole_coupling_size_MHz": 0.184, "highest_NQR_line_MHz": 0.139}, "H8": {"Vzz_1e21_V_per_m2": 2.78, "asymmetry": 0.03, "isotope": "2H", "quadrupole_coupling_size_MHz": 0.192, "highest_NQR_line_MHz": 0.146}, "H9": {"Vzz_1e21_V_per_m2": 2.67, "asymmetry": 0.02, "isotope": "2H", "quadrupole_coupling_size_MHz": 0.184, "highest_NQR_line_MHz": 0.139}, "H10": {"Vzz_1e21_V_per_m2": 2.6, "asymmetry": 0.01, "isotope": "2H", "quadrupole_coupling_size_MHz": 0.18, "highest_NQR_line_MHz": 0.135}, "H11": {"Vzz_1e21_V_per_m2": 2.76, "asymmetry": 0.03, "isotope": "2H", "quadrupole_coupling_size_MHz": 0.191, "highest_NQR_line_MHz": 0.144}, "Pd": {"Vzz_1e21_V_per_m2": null}, "C1": {"Vzz_1e21_V_per_m2": 4.06, "asymmetry": 0.29}, "C2": {"Vzz_1e21_V_per_m2": 3.83, "asymmetry": 0.27}, "C3": {"Vzz_1e21_V_per_m2": -0.53, "asymmetry": 0.81}, "C4": {"Vzz_1e21_V_per_m2": -0.48, "asymmetry": 0.99}, "C5": {"Vzz_1e21_V_per_m2": 0.164, "asymmetry": 0.96}, "Cl1": {"Vzz_1e21_V_per_m2": 17.3, "asymmetry": 0.37, "Vzz_axis": "towards a neighbouring Pd", "isotope": "35Cl", "quadrupole_coupling_size_MHz": 34.2, "highest_NQR_line_MHz": 17.5}, "Cl2": {"Vzz_1e21_V_per_m2": 17.6, "asymmetry": 0.26, "Vzz_axis": "towards a neighbouring Pd", "isotope": "35Cl", "quadrupole_coupling_size_MHz": 34.7, "highest_NQR_line_MHz": 17.5}}}, "structure": {"cell": {"a": 11.107, "b": 7.2, "c": 9.441, "beta": 91.68}, "sites": [["N", "4e", 0.1807, 0.0097, 0.5726], ["H", "4e", 0.099, 0.548, 0.0979], ["H", "4e", 0.1529, 0.5254, 0.8532], ["H", "4e", 0.1709, 0.1526, 0.5663], ["H", "4e", 0.2193, 0.7167, 0.9452], ["H", "4e", 0.2335, 0.022, 0.7871], ["H", "4e", 0.266, 0.6889, 0.1984], ["H", "4e", 0.3386, 0.1586, 0.3869], ["H", "4e", 0.3674, 0.5508, 0.7989], ["H", "4e", 0.3927, 0.185, 0.6575], ["H", "4e", 0.4457, 0.6915, 0.0238], ["H", "4e", 0.4525, -0.0105, 0.7471], ["Pd", "2a", 0, 0, 0], ["C", "4e", 0.2196, 0.5658, 0.934], ["C", "4e", 0.2679, 0.5376, 0.1902], ["C", "4e", 0.3434, 0.0074, 0.401], ["C", "4e", 0.393, 0.0326, 0.6589], ["C", "4e", 0.4378, 0.5391, 0.0169], ["Cl", "4e", 0.0155, 0.2227, 0.8247], ["Cl", "4e", 0.2024, 0.0439, 0.0622]], "relaxed_in": "r²SCAN+rVV10", "starting_structure": "a measured one from the Crystallography Open Database"}, "ground_state": {"method": "r²SCAN+rVV10", "program": "dft", "energy_above_hull_meV_per_atom": 67, "magnetic_order": "none"}, "notes_on_the_results": {"notes": ["In 10²¹ V/m², Vzz comes out as −18.5 (asymmetry 0.04) at Pd. That isn't given as a value, since it's what is left of large parts that cancel, on which our codes have disagreed.", "By Löwdin's projections, Cl1's p orbital along the axis of Vzz holds 1.64 electrons, and the two across it 1.94 each on average; Cl2's p orbital along the axis of Vzz holds 1.66 electrons, and the two across it 1.93 each on average. These counts move charge from anions to cations, so they compare only between sites with like neighbours, and to about 0.03 electron. In our tests such counts followed large changes of a gradient, but not always those of about 10%.", "Where the asymmetry is near 1, Vzz's sign and axis say little."]}, "run_times": {"this_property": ["r²SCAN+rVV10 single point with electric field gradients (78 atoms, 60 k-points): 42 s on 16 vCPUs (Intel Xeon).", "r²SCAN+rVV10 single point (78 atoms, 60 k-points): 64 s on 16 vCPUs (Intel Xeon).", "Together these used 28 vCPU-minutes."]}}